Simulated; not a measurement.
{"series": "ScI2* → ScI* + I*, on the clean faces of conductors", "what_changes": "the face", "about": "These values are gathered from the members' own records, and the series may have further members that aren't given here. A pair of members is compared in the methods that have both. The methods disagree on it if two put it in opposite orders, each by more than any stated margin, and it's otherwise too close to tell if one is within that margin. Signs are counted likewise. A percentage is null where the mean size is within the margin. Agreement between methods doesn't show that they're right.", "quantities": [{"quantity": "the reaction's energy, in eV", "methods_and_checks": ["Plane-wave PAW DFT. rev-vdW-DF2 made the structures and vibrations, from starts that learned potentials proposed, and r²SCAN+rVV10, optB88-vdW and RPBE are single points on those structures. optB88-vdW is close kin to rev-vdW-DF2, so their agreement shows little, and RPBE has no dispersion, so it binds large fragments too weakly. A star marks what is adsorbed. Each fragment is alone in its cell on a clean face, where a film that grows is crowded and rough. Energies are electronic, with no zero-point energy unless they say so. Against 9 binding energies of H, O and small molecules on Ru, Rh and Ir, derived from measurements, the mean absolute error was 0.33 eV (29% of the mean size) in rev-vdW-DF2, 0.49 (43%) in r²SCAN+rVV10, 0.33 (29%) in optB88-vdW and 0.29 (25%) in RPBE. In rev-vdW-DF2, all of them were too strong. RPBE's error is mostly that of NH₃ and two alkanes, which it binds too weakly or not at all. In rev-vdW-DF2, 7 differences between them of over 0.2 eV (0.61 on average) were 25% off, and 100% had the right sign. So rev-vdW-DF2 missed our pass mark (0.2 eV and 25%, with differences under 50% off and 85% right in sign). Trends between faces are barely tested. No measured case had a halogen, a precursor or a large ligand, or was on Mo or a compound. In all 26 whole reactions that were checked against tabulated enthalpies (of metal halides, carbonyls and RuO₄), all four methods put the way from the gaseous precursor to the film too far uphill, by a mean 1.6 to 1.9 eV a molecule (47% to 57% of the mean size). Their spread doesn't show this error, and how it's shared among the steps is unknown."], "members": [{"member": "Al₃Sc(111)", "rev-vdW-DF2": 0.78, "r²SCAN+rVV10": 0.83, "optB88-vdW": 0.82, "RPBE": 0.8}, {"member": "ScSi(010)", "rev-vdW-DF2": 0.62, "r²SCAN+rVV10": 0.66, "optB88-vdW": 0.62, "RPBE": 0.58}], "agreement": {"margin": 0.05, "all methods but RPBE": {"on_each_member's_sign": {"agree": 2, "disagree": 0}, "on_each_pair's_order": {"agree": 1, "disagree": 0}}, "all methods": {"on_each_member's_sign": {"agree": 2, "disagree": 0}, "on_each_pair's_order": {"agree": 1, "disagree": 0}}, "r²SCAN+rVV10 against rev-vdW-DF2": {"on_each_member's_sign": {"agree": 2, "disagree": 0}, "on_each_pair's_order": {"agree": 1, "disagree": 0}, "mean_difference": 0.045, "mean_absolute_difference_as_percent_of_the_mean_size": 6.4, "mean_absolute_difference_in_changes_between_members_as_percent_of_their_mean_size": 6.2}, "optB88-vdW against rev-vdW-DF2": {"on_each_member's_sign": {"agree": 2, "disagree": 0}, "on_each_pair's_order": {"agree": 1, "disagree": 0}, "mean_difference": 0.02, "mean_absolute_difference_as_percent_of_the_mean_size": 2.9, "mean_absolute_difference_in_changes_between_members_as_percent_of_their_mean_size": 25.0}, "RPBE against rev-vdW-DF2": {"on_each_member's_sign": {"agree": 2, "disagree": 0}, "on_each_pair's_order": {"agree": 1, "disagree": 0}, "mean_difference": -0.01, "mean_absolute_difference_as_percent_of_the_mean_size": 4.3, "mean_absolute_difference_in_changes_between_members_as_percent_of_their_mean_size": 37.5}}}, {"quantity": "the barrier, as the rise from the reactants to the highest of them, the top and the products, in eV", "methods_and_checks": ["Plane-wave PAW DFT. rev-vdW-DF2 made the structures and vibrations, from starts that learned potentials proposed, and r²SCAN+rVV10, optB88-vdW and RPBE are single points on those structures. optB88-vdW is close kin to rev-vdW-DF2, so their agreement shows little, and RPBE has no dispersion, so it binds large fragments too weakly. A star marks what is adsorbed. Each fragment is alone in its cell on a clean face, where a film that grows is crowded and rough. Energies are electronic, with no zero-point energy unless they say so. Against 15 barriers of small molecules on Ru, Rh, Ir and NiAl, derived from measurements (three are those of functionals that match molecular beams, one of them RPBE), the mean absolute error was 0.41 eV (46% of the mean size) in rev-vdW-DF2, 0.50 (55%) in r²SCAN+rVV10, 0.35 (39%) in optB88-vdW and 0.16 (18%) in RPBE. On average rev-vdW-DF2 put the 7 from the gas 0.56 eV (77%) too low, the 5 splittings on the surface 0.29 eV (31%) too low and the 3 recombinations 0.28 eV (22%) too high. In rev-vdW-DF2, 29 differences between them of over 0.2 eV (0.87 on average) were 58% off, and 86% had the right sign. So rev-vdW-DF2 missed our pass mark (0.2 eV and 25%, with differences under 50% off and 85% right in sign). RPBE met it. Trends between faces are barely tested. No measured case had a halogen, a precursor or a large ligand, or was on Mo or a silicide. In all 26 whole reactions that were checked against tabulated enthalpies (of metal halides, carbonyls and RuO₄), all four methods put the way from the gaseous precursor to the film too far uphill, by a mean 1.6 to 1.9 eV a molecule (47% to 57% of the mean size). Their spread doesn't show this error, and how it's shared among the steps is unknown."], "members": [{"member": "Al₃Sc(111)", "rev-vdW-DF2": 0.81, "r²SCAN+rVV10": 0.9, "optB88-vdW": 0.83, "RPBE": 0.83}, {"member": "ScSi(010)", "rev-vdW-DF2": 0.93, "r²SCAN+rVV10": 1.0, "optB88-vdW": 0.92, "RPBE": 0.92}], "agreement": {"margin": 0.05, "all methods but RPBE": {"on_each_member's_sign": {"agree": 2, "disagree": 0}, "on_each_pair's_order": {"agree": 1, "disagree": 0}}, "all methods": {"on_each_member's_sign": {"agree": 2, "disagree": 0}, "on_each_pair's_order": {"agree": 1, "disagree": 0}}, "r²SCAN+rVV10 against rev-vdW-DF2": {"on_each_member's_sign": {"agree": 2, "disagree": 0}, "on_each_pair's_order": {"agree": 1, "disagree": 0}, "mean_difference": 0.08, "mean_absolute_difference_as_percent_of_the_mean_size": 9.2, "mean_absolute_difference_in_changes_between_members_as_percent_of_their_mean_size": 16.7}, "optB88-vdW against rev-vdW-DF2": {"on_each_member's_sign": {"agree": 2, "disagree": 0}, "on_each_pair's_order": {"agree": 1, "disagree": 0}, "mean_difference": 0.005, "mean_absolute_difference_as_percent_of_the_mean_size": 1.7, "mean_absolute_difference_in_changes_between_members_as_percent_of_their_mean_size": 25.0}, "RPBE against rev-vdW-DF2": {"on_each_member's_sign": {"agree": 2, "disagree": 0}, "on_each_pair's_order": {"agree": 1, "disagree": 0}, "mean_difference": 0.005, "mean_absolute_difference_as_percent_of_the_mean_size": 1.7, "mean_absolute_difference_in_changes_between_members_as_percent_of_their_mean_size": 25.0}}}]}